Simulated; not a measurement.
{"formula": "AuCd", "space_group": "Pm-3m", "property": "Bader charges", "method": {"name": "r²SCAN, with Bader's analysis of the density", "program": "our DFT code", "known_error": "In our tests on over 100 crystals, our DFT code's and VASP's mean charges of an element differed by 0.01 e in the median, and by about 0.3 e at most, in perchlorates, where our DFT code's match a calculation with all the electrons."}, "notes": ["A Bader charge is not an oxidation state: in a salt it's usually smaller, and in an alloy it also counts how the atoms share the space.", "Our own script averages the atoms' charges, and gives any maximum of the density on a bond between two like atoms of a non-metal or metalloid to those atoms.", "Electrons between the atoms, as in an electride, count as an atom's unless the density has a maximum there.", "The values leave out spin–orbit coupling."], "values": {"mean_charges_e": {"Au": -0.57, "Cd": 0.57}, "mean_basin_volumes_Å3": {"Au": 21.6, "Cd": 16.1}}, "structure": {"cell": {"a": 3.352}, "sites": [["Au", "1a", 0, 0, 0], ["Cd", "1b", 0.5, 0.5, 0.5]], "relaxed_in": "r²SCAN", "starting_structure": "a calculated one from the Materials Project"}, "ground_state": {"method": "r²SCAN", "program": "our DFT code", "energy_above_hull_meV_per_atom": 5, "magnetic_order": "none"}, "notes_on_the_results": {"notes": ["The remaining notes are on the crystal's structure and ground state.", "The crystal lies 5 meV per atom above another structure of this formula, a measured one (COD 1510073) in space group P31m."]}, "run_times": {"this_property": ["Our DFT code, r²SCAN single point with Bader charges (2 atoms, 5,488 k-points): 6 s on 4 vCPUs (AMD EPYC)."]}}